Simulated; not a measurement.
{"formula": "Mo2Si", "space_group": "I4/mcm", "property": "optical response and colour of a metal", "method": {"name": "r²SCAN", "program": "dft", "known_error": "In our tests on 21 metals, its reflectance near 633 nm missed the measured one by 4 percentage points in the median, but by 19 to 28 in copper, TiN and AuAl₂, and in an earlier test by 38 in VN."}, "notes": ["The spectrum is that of independent particles, without local fields or spin–orbit coupling. The free electrons' damping isn't calculated, but taken as 0.1 eV. The transitions between bands are smeared by 0.1 eV, and their lifetimes, which would smooth peaks and dips, are left out.", "A reflectance is a flat surface's at normal incidence, and the colour is that of its mirror reflection in daylight. They and ε are means over polarisations. The film is free-standing and has that mean ε, and the sunlight is AM1.5G. The sphere is far smaller than the wavelength, and a value for a range is a mean over photon energy.", "The lowest plasmon is taken as the first energy at which ε₁ rises through zero with an ε₂ under 2, or under 5 if that zero is sharp. The strongest peak of energy loss can lie far higher. Over 8 eV ε₁ often grazes zero, so the plasmon can be many eV wide, and another zero could have counted. Its energy hasn't been tested against measurement."], "values": {"unscreened_plasma_energy_of_free_electrons_eV": 4.9, "least_unscreened_plasma_energy_over_polarisations_eV": 4.06, "polarisation_of_plasmon_and_onset": "along c", "lowest_plasmon_eV": 23.1, "interband_onset_eV": null, "reflectance_percent": {"450 nm": 50, "550 nm": 59, "633 nm": 58, "650 nm": 57}, "permittivity_at_633_nm": {"ε1": 2.9, "ε2": 29}, "interband_ε2": {"0.5 eV": 75, "0.75 eV": 43, "1 eV": 32, "1.25 eV": 32, "1.5 eV": 28, "2 eV": 29, "3 eV": 19, "5 eV": 11}, "colour_CIELAB": {"L*": 80, "a*": -1, "b*": 7, "C*": 7}, "sunlight_absorbed_by_an_opaque_piece_percent": 39, "daylight_through_a_10_nm_film_percent": 18, "width_of_hyperbolic_range_eV": 0.0, "absorption_of_a_small_sphere_in_water_um2_per_um3": {"400 to 700 nm": 12, "700 to 1350 nm": 4.5}, "mean_interband_ε2_from_800_to_2500_nm": 38}, "structure": {"cell": {"a": 5.93, "c": 4.922}, "sites": [["Mo", "8h", 0.1578, 0.6578, 0], ["Si", "4a", 0, 0, 0.25]], "relaxed_in": "r²SCAN", "starting_structure": "a calculated one from the Alexandria database"}, "ground_state": {"method": "r²SCAN", "program": "dft", "energy_above_hull_meV_per_atom": 61, "magnetic_order": "none"}, "notes_on_the_results": {"notes": ["The free electrons' plasma energy is 4.90 eV (4.1 across c and 6.2 along c). The plasmon is given for light polarised along c, where the crystal conducts best. That polarisation's ε₁ first rises through zero at 2.48 eV, but with an ε₂ of 12 that is too damped to count as a plasmon. The lowest zero that is sharp, or has little loss, is the plasmon at 23.10 eV.", "For light polarised along c, the ε₂ of the transitions between bands is already over 1 at 0.3 eV, the lowest energy that is looked at, so no onset is given. A clear window, in which it stays under 1 just above the plasmon, is looked for only where the plasmon lies under 5 eV.", "At 633 nm, by axis, ε is 4.7 + 33i across c and −0.89 + 20i along c. Depending on the polarisation, it reflects 60% across c and 54% along c, a contrast of 5 points by the unrounded values.", "The absorption of a small sphere of it in water has no strong, clear peak between 0.5 and 5 eV, but rises to 45 μm² per μm³ by 5 eV. The sphere's plasmon needs ε₁ near −3.5 and a small ε₂.", "From 1.00 eV to 2.11 eV, ε₁ is negative for one polarisation and positive for another, and that is the widest of several such stretches. But to count as hyperbolic it has to be larger in size than ε₂ in both, and no such range is 0.05 eV wide. Within that stretch it comes nearest at 1.74 eV, where ε is 7.5 + 31i across c and −4.2 + 17i along c."]}, "run_times": {"this_property": ["r²SCAN single point with independent-particle optics (6 atoms, 9×9×9 k-mesh, 48 empty bands): 3.4 min on 4 vCPUs (AMD EPYC)."]}}